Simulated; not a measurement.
{"material": "A free film of tetragonal (P4₂/nmc) Hf0.5Zr0.5O2 with (110) faces, 12 layers of cations thick, at its crystal's own lattice, bare", "series": ["A free film of tetragonal (P4₂/nmc) Hf0.5Zr0.5O2 with (110) faces, at its crystal's own lattice, bare. What changes is the thickness.", "A free film of a compound in the phase tetragonal (P4₂/nmc) with (110) faces, 12 layers of cations thick, at its crystal's own lattice, bare. What changes is the compound.", "A free film of Hf0.5Zr0.5O2 with faces that come from the fluorite cube's {100}, 12 layers of cations thick, at its crystal's own lattice, bare. What changes is the phase and its face."], "method": "Plane-wave PAW DFT in VASP 6.6.1, with static nuclei and a 600 eV cutoff, on a neutral periodic film of Hf12Zr12O48 with 14 Å of vacuum and a dipole correction. It was cut from the crystal's r²SCAN+rVV10 structure (indexed on a cell of 3.580, 3.580 and 5.181 Å at 90.0°, 90.0° and 90.0°), with a face of 5.062 × 5.181 Å at 90.0°. Hf and Zr fill alternate planes, which cross the film. Energies are on a 2×2 k-mesh that is shifted off Γ. Levels are on a 2×2 one with Γ, which can miss a band's edge, and so are HSE06's energies, as differences from r²SCAN+rVV10's. One-shot HSE06 is HSE06's energy and levels on r²SCAN+rVV10's orbitals, without self-consistency. There is no vibrational energy, substrate or electrode. The learned potential PET-MAD, with an electrostatic term of ours, relaxed 149 arrangements of a face on 1 cut between the layers of cations, with the inside held, and then 31 whole films. It also relaxed 24 starts made from the forms that like films take at another thickness or strain, in a smaller cell or in a like compound, or from its own with Hf and Zr exchanged. With steps from PET-MAD, r²SCAN+rVV10 relaxed 5 structures, and this is the lowest that keeps the phase. The others ended +0.01, -0.09, -1.36 and -2.58 eV from it. No larger cell was searched, and no other phase unless this film or a like one fell into it. Every atom was free, with no symmetry. The other functionals' values are single points on that structure and on its crystal's. By our own marks, a film keeps its phase if at most a twentieth of its middle layers' bonds break, as few are new, and as vectors they lie within 0.3 Å of the crystal's on average, and keep 40% of the differences between their lengths. A bond that moves by over 1.2 Å counts as broken. Though it passes these marks, we count 1 of its relaxed structures as having left the phase, since another phase seems to have grown in from a face: in a layer over 4.8 Å deep, a bond is broken for each cation, and the bonds lie over 0.3 Å from the crystal's on average.", "known_errors": ["r²SCAN+rVV10's bare surface energies, as means over Wulff shapes, against 17 measured on oxides, nearly all by calorimetry on powders: 28% off on average (our mark is 25%), and 7 are too large in size; the changes between them are 79% off (mark 50%), and 37 of 49 go the right way. This missed our marks. The measurements disagree too: monoclinic ZrO2 has 3.45 J/m² by its heat of solution (Radha et al., 2009), and 1.93 by that of adsorbing water (Drazin and Castro, 2015).", "r²SCAN+rVV10's shifts of the outer atoms, against 18 from diffraction on TiO2, Al2O3, MgO and ZnO: 64% off on average (our mark is 40%), and 12 are too large in size; 16 of 18 have the right sign. This missed our marks.", "The crystals' ionisation energies in HSE06, one-shot or self-consistent, against 9 from photoemission on oxides and GaN: 7% off on average (our mark is 10%), and 3 are too large in size; the changes between them are 71% off (mark 50%), and 24 of 27 go the right way. This missed our marks.", "A search with twice the effort, from another seed, found a lower form, by over 0.02 J/m², in 0 of 40 bare films that keep their phase. The largest gain was 0.00 J/m², or 0% of their mean surface energy.", "The records give the forms so found, but a film with no such start may have missed as much.", "In PBEsol, Quantum ESPRESSO's energies for each area differ from VASP's by 1.1% on average, in 82 of our bare films.", "On average over the 306 of our bare Hf0.5Zr0.5O2 films that had both, one-shot HSE06 differs from self-consistent HSE06 by 0.2% in the energy for each area, +0.05 eV (+0.6%) in the ionisation energy and +0.13 eV (+2.4%) in the gap."], "doubts": ["Some of these results are doubtful; see the notes after them."], "thickness_at_the_crystal's_density_nm": 3.04, "r²SCAN+rVV10_phase": "Of the 80 bonds that its middle has as cut, it has broken 0, and it has made 0 new. As vectors they lie 0.09 Å from the crystal's, and have 92% of the differences between their lengths. The coordination there is 6.7. So it keeps its phase. It is only metastable, as another film that was found lies 2.58 eV a cell (107 meV per cation) lower in r²SCAN+rVV10, at the same lattice. Of the 80 bonds that that one's middle has as cut, it has broken 19, and it has made 0 new. As vectors they lie 0.83 Å from the crystal's, and have 70% of the differences between their lengths. The coordination there is 6.7. So it has left its phase, as it was cut. Of the compound's crystals that we calculated, each turned and strained to fit, the nearest to its middle is monoclinic (P2₁/c), with the atoms a root-mean-square 0.03 Å off, and the next is non-polar orthorhombic (Pbcn), at 0.42 Å.", "energies": {"about": "The film's energy over that of its crystal, for the area of its two faces, so it's their mean.", "surface_energy_J_per_m2": {"r²SCAN+rVV10": 2.015, "r²SCAN": 1.713, "PBEsol": 1.673, "LDA": 2.046, "one-shot HSE06": 1.575, "spread_as_percent_of_the_main_value": 23}, "the_compound's_usual_phase": "monoclinic (P2₁/c)", "the_film's_energy_over_that_phase's_crystal_meV_per_cation": {"r²SCAN+rVV10": 369.7, "r²SCAN": 347.8, "PBEsol": 334.9, "LDA": 363.8, "one-shot HSE06": 340.7}, "its_own_crystal's_part_of_that_meV_per_cation": {"r²SCAN+rVV10": 94.9, "r²SCAN": 114.1, "PBEsol": 106.6, "LDA": 84.7, "one-shot HSE06": 125.9}}, "r²SCAN+rVV10_stress": {"about": "The film's stress beyond its crystal's, as the mean of its two faces. It's positive where a face would shrink, and x is along the cell's first axis.", "surface_stress_N_per_m": {"xx": 2.9, "yy": 8.87, "xy": 0.04}}, "levels_eV": {"the_top's_vacuum_over_the_bottom's": {"r²SCAN+rVV10": -0.01, "r²SCAN": -0.01, "PBEsol": -0.01, "LDA": -0.01}, "about_the_edges": "Against the vacuum beside each face. The film's own edges are its last filled and first empty levels, wherever in the film they lie. The crystal's edges are those of the bulk, placed by the mean potential at the middle layers' cations, so they leave out surface states and confinement.", "the_film's_own_edges": {"r²SCAN+rVV10": {"top": {"ionisation_energy": 7.51, "electron_affinity": 3.52}, "bottom": {"ionisation_energy": 7.52, "electron_affinity": 3.53}, "gap": 3.99}, "one-shot HSE06": {"top": {"ionisation_energy": 8.28, "electron_affinity": 3.03}, "bottom": {"ionisation_energy": 8.29, "electron_affinity": 3.03}, "gap": 5.25}}, "the_crystal's_edges": {"r²SCAN+rVV10": {"top": {"ionisation_energy": 8.13, "electron_affinity": 3.32}, "bottom": {"ionisation_energy": 8.14, "electron_affinity": 3.33}, "gap": 4.81}, "one-shot HSE06": {"top": {"ionisation_energy": 8.84, "electron_affinity": 2.81}, "bottom": {"ionisation_energy": 8.85, "electron_affinity": 2.82}, "gap": 6.03}}}, "r²SCAN+rVV10_structure": {"about": "Coordinations are Hoppe's effective ones, with their weighted bond lengths. An anion's charge is Bader's, with its hydrogens'. A face's anions are those down to 1.2 Å under its outer layer of cations.", "space_group_within_0.05_A": "P2", "its_cut_leaves_two_like_faces": true, "the_crystal": {"coordination": 6.7, "bond_A": 2.15, "bader_charge_e": 2.68, "anions": ["8 O on 4 cations at 2.22 Å, -1.34 e"]}, "layers_of_cations_from_the_top": {"coordination": [4.8, 6.1, 6.6, 6.9, 6.7, 6.8, 6.8, 6.7, 6.9, 6.6, 6.1, 4.8], "bond_A": [2.046, 2.12, 2.16, 2.165, 2.152, 2.152, 2.152, 2.152, 2.165, 2.16, 2.12, 2.046], "bader_charge_e": [2.59, 2.66, 2.68, 2.68, 2.67, 2.68, 2.68, 2.67, 2.68, 2.68, 2.66, 2.59]}, "spacings_between_them_A": [2.704, 2.57, 2.558, 2.542, 2.534, 2.534, 2.534, 2.542, 2.558, 2.569, 2.704], "their_changes_from_the_crystal's_percent": [6.8, 1.5, 1.1, 0.4, 0.1, 0.1, 0.1, 0.4, 1.1, 1.5, 6.8], "each_face's_anions_and_any_foreign_ones_inside": {"top": ["2 O on 2 cations at 2.02 Å, -1.27 e", "2 O on 3 cations at 2.10 Å, -1.33 e"], "bottom": ["2 O on 2 cations at 2.02 Å, -1.27 e", "2 O on 3 cations at 2.10 Å, -1.33 e"]}, "cell_A": [[5.062, 0.0, 0.0], [0.0, 5.181, 0.0], [0.0, 0.0, 44.2]], "fractional_positions": {"O": "0.6618 0.3405 0.8413; 0.1658 0.8317 0.8410; 0.6830 0.8193 0.8013; 0.1881 0.3073 0.7996; 0.7134 0.2859 0.7812; 0.2171 0.7690 0.7808; 0.7517 0.7510 0.7375; 0.2446 0.2301 0.7367; 0.7526 0.2487 0.7245; 0.2471 0.7239 0.7243; 0.7566 0.7057 0.6772; 0.2462 0.2647 0.6769; 0.7593 0.2064 0.6678; 0.2433 0.7637 0.6678; 0.7611 0.7728 0.6179; 0.2409 0.1977 0.6178; 0.7531 0.2806 0.6119; 0.2487 0.6899 0.6119; 0.7529 0.6881 0.5586; 0.2490 0.2819 0.5586; 0.7561 0.1849 0.5559; 0.2457 0.7852 0.5559; 0.2512 0.1900 0.5000; 0.7512 0.2901 0.5000; 0.7512 0.7803 0.5000; 0.2512 0.6801 0.5000; 0.7462 0.1850 0.4441; 0.2568 0.7852 0.4441; 0.2535 0.2819 0.4414; 0.7496 0.6882 0.4414; 0.7496 0.2807 0.3881; 0.2539 0.6900 0.3881; 0.2618 0.1979 0.3822; 0.7417 0.7729 0.3821; 0.7434 0.2065 0.3323; 0.2596 0.7640 0.3322; 0.2567 0.2650 0.3230; 0.7464 0.7058 0.3228; 0.2559 0.7243 0.2756; 0.7509 0.2486 0.2755; 0.2589 0.2301 0.2633; 0.7516 0.7507 0.2625; 0.2865 0.7686 0.2192; 0.7903 0.2853 0.2188; 0.3156 0.3068 0.2003; 0.8204 0.8187 0.1987; 0.3376 0.8311 0.1590; 0.8417 0.3398 0.1587", "Zr": "0.9068 0.0948 0.8215; 0.5038 0.9935 0.7604; 0.9999 0.9858 0.7009; 0.5008 0.9856 0.6435; 0.0008 0.9850 0.5865; 0.5011 0.9851 0.5282; 0.0014 0.9850 0.4718; 0.5017 0.9851 0.4135; 0.0020 0.9857 0.3565; 0.5030 0.9863 0.2991; 0.0000 0.9930 0.2397; 0.5966 0.0941 0.1786", "Hf": "0.4052 0.5905 0.8200; 0.0047 0.4865 0.7587; 0.4991 0.4864 0.7019; 0.0010 0.4852 0.6436; 0.5007 0.4850 0.5855; 0.0011 0.4852 0.5291; 0.5015 0.4851 0.4709; 0.0019 0.4853 0.4145; 0.5018 0.4854 0.3564; 0.0039 0.4870 0.2981; 0.4991 0.4861 0.2413; 0.0982 0.5899 0.1800"}}, "notes_on_the_results": {"doubts": ["Any faces with which it leaves its phase are passed over, so its faces needn't be those that it has at other thicknesses.", "No barrier towards the lower film was calculated, so this one may only rest on a shoulder on the way there."]}, "run_times": ["a crystal's r²SCAN+rVV10 relaxation in VASP, with steps from PET-MAD, 5 runs (12 to 24 atoms): 246 to 776 s each on 16 vCPUs (AMD EPYC, Intel Xeon).", "a search of the faces with the learned potential PET-MAD, 2 runs (72 atoms): 295 to 564 s each on 16 vCPUs (AMD EPYC, Intel Xeon).", "a film's r²SCAN+rVV10 relaxation in VASP, with steps from PET-MAD, 5 runs (72 atoms): 1,145 to 3,220 s each on 32 vCPUs (AMD EPYC).", "relaxations with the learned potential PET-MAD, 4 runs (72 atoms): 109 to 285 s each on 8 vCPUs (AMD EPYC).", "a film's single points in VASP, in r²SCAN+rVV10, r²SCAN, PBEsol and the LDA, with Bader's charges by critic2 (72 atoms): 1,673 s on 32 vCPUs (Intel Xeon).", "a film's one-shot HSE06 single point in VASP, after one in r²SCAN+rVV10 (72 atoms): 1,463 s on 16 vCPUs (Intel Xeon).", "a crystal's single points in VASP, in r²SCAN+rVV10, r²SCAN, PBEsol and the LDA, with Bader's charges by critic2 (12 atoms): 136 s on 8 vCPUs (Intel Xeon).", "a crystal's one-shot HSE06 single point in VASP, after one in r²SCAN+rVV10, 3 runs (12 atoms): 97 to 210 s each on 8 vCPUs (AMD EPYC).", "a crystal's single points in VASP, in r²SCAN+rVV10, r²SCAN, PBEsol and the LDA, with Bader's charges by critic2, 2 runs (12 atoms): 192 to 322 s each on 16 vCPUs (AMD EPYC)."]}